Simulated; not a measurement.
{"formula": "TlLaBr", "space_group": "P-3m1", "property": "band gap", "method": {"name": "HSE06, without phonons or spin–orbit coupling, but for the values that name the coupling", "program": "dft", "known_error": "In our tests on 27 semiconductors to which it gave under 1 eV, HSE06 missed the measured gap by 0.2 eV on average."}, "notes": ["The change that spin–orbit coupling makes to the gap is from HSE06 made self-consistent with it.", "In our tests on five halides of Tl or Pb, HSE06's gap with the coupling was 0.4 to 1.0 eV narrower than the measured one."], "structure": {"cell": {"a": 4.656, "c": 10.565}, "sites": [["Tl", "2d", "1/3", "2/3", 0.0533], ["La", "2c", 0, 0, 0.2128], ["Br", "2d", "1/3", "2/3", 0.6337]], "relaxed_in": "r²SCAN+rVV10", "starting_structure": "a calculated one from the Alexandria database"}, "values": {"band_gap_eV": 0.59, "gap_type": "indirect", "valence_top_at": "A", "conduction_bottom_at": "M", "least_direct_gap_eV": 1.36, "least_direct_gap_at": "A", "band_gap_with_spin_orbit_eV": 0.45, "least_direct_gap_with_spin_orbit_eV": 0.97}, "ground_state": {"method": "r²SCAN+rVV10", "program": "dft", "energy_above_hull_meV_per_atom": 64, "band_gap_eV": 0.51, "band_gap_with_spin_orbit_eV": 0.39, "magnetic_order": "none"}, "notes_on_the_results": {"notes": ["The remaining notes are on the crystal's structure and ground state.", "The crystal's relaxation began in space group C2/m with 6 atoms in the primitive cell, and ended within 0.03 Å of the higher symmetry of space group P-3m1."]}, "run_times": {"this_property": ["HSE06 single point (6 atoms, 72 k-points): 22 s on 16 vCPUs (Intel Xeon).", "HSE06 single point with band energies (6 atoms, 24 k-points, bands at 1 k-point): 14 s on 16 vCPUs (Intel Xeon).", "HSE06+SOC single point with band energies (6 atoms, 24 k-points, bands at 1 k-point): 85 s on 16 vCPUs (Intel Xeon).", "Together these used 32 vCPU-minutes."]}}